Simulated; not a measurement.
{"formula": "ScMoF6", "space_group": "Fm-3m", "property": "magnetocrystalline anisotropy and orbital moments", "method": {"name": "r²SCAN with spin–orbit coupling, in the projected form, by second variation", "program": "dft", "known_error": "On insulators with first-row d³ or high-spin d⁵ ions in our tests, it missed the measured anisotropy by up to 0.35 meV per magnetic atom. On eight of those in the DFT code, second variation missed by up to 0.13 meV, which was half of that crystal's measured value, and gave the wrong sign for one with a tiny anisotropy. r²SCAN has no unique form for spins that can tilt. On 60 random magnets with small cells, in the DFT code but with older PAW data and coarser k-meshes, the spin–orbit part in its multicollinear form, which we trust less, differed from the projected form's by a median of 21%, and had the other sign for 6. In the projected form, second variation came within 10% of self-consistent runs for 56 of the 58 of those that had both."}, "notes": ["These values belong to the calculated collinear order, which may well not be the real one, and another order would have others.", "With 4d and 5d ions we have set three insulators against measurements, whose sizes are uncertain by a factor of two or three. For SrRu₂O₆ and NaOsO₃ r²SCAN gave the measured easy axis, but a smaller size, by up to about five times, or fifteen with canting left out. For (NH₄)₂ReF₆, with rubidium standing in for its ammonium, it gave about twice the size that a powder's susceptibility suggests, and the other sign.", "The anisotropy is for 0 K, and includes the dipolar energy. We haven't tested the orbital moments against measurements.", "The remaining notes are on the crystal's structure and ground state.", "The gap in r²SCAN+U may be too narrow, but a U on Mo or W can also open a gap in a crystal that is really a metal.", "r²SCAN+U can choose the wrong magnetic order, or give one to a crystal that really has none."], "caution": "Some of these results are doubtful; see the notes after them.", "structure": {"cell": {"a": 8.139}, "sites": [["Sc", "4a", 0, 0, 0], ["Mo", "4b", 0.5, 0.5, 0.5], ["F", "24e", 0.2471, 0, 0]], "relaxed_in": "r²SCAN+U (U = 2.7 eV on Mo)", "starting_structure": "a calculated one, made by putting other elements into a structure from the Materials Project or the Crystallography Open Database and relaxing it with the learned potential PET-OMat"}, "values": {"anisotropy_constant_MJ_per_m3": -0.0066, "anisotropy_energy_meV_per_magnetic_atom": -0.0055, "easy_plane_at_right_angles_to": "c", "direction_is_clear_of_the_known_error": false, "orbital_moments_μB": {"spins along c": {"Mo": -0.074}, "spins along a": {"Mo": -0.074}}}, "ground_state": {"method": "r²SCAN+U", "program": "dft", "energy_above_hull_meV_per_atom": 6, "magnetic_order": "antiferromagnetic"}, "notes_on_the_results": {"notes": ["In the calculated order, spins are opposed in 2/3 of the Mo–Mo pairs at 5.76 Å and in none at 8.14 Å. The real crystal's pattern can be another.", "Spin–orbit coupling is added to the collinear state by second variation. In r²SCAN the spin moments within atomic spheres are Mo ±1.73, F ±0.03 μB. This calculation leaves out the U, so its moments and gap differ from the ground state's. Without spin–orbit coupling, and on a rough k-mesh, the gap is about 2.5 eV.", "The spins come out lying in the plane at right angles to c. Along c they cost 0.0055 meV per magnetic atom more, so K = −0.0066 MJ/m³. K is less than semilocal functionals usually miss by in an insulator, so which direction is easier isn't settled. The order has less symmetry than the crystal, and this is for the domain whose spins are reversed by the shortest step along [011] and kept by that along [110].", "In meV per magnetic atom, the energy along a less that along c is made of +0.0063 from spin–orbit coupling in second variation and −0.0118 from the dipolar fields between the atoms (without a sample's shape). Half the change in each element's spin–orbit energy is Sc −0.0001, Mo +0.0063, F +0.0001. That splits what two elements cause together equally between them, and would add up to the first part if second order were exact.", "Orbital moments are means over a site's atoms, projected on orthogonalised (Löwdin) atomic orbitals, in second variation, and positive where parallel to the atom's spin.", "The dipolar part is summed over the spin density of the run without spin–orbit coupling. It leaves out each atom's field on itself, taking an atom to be all the points that lie nearest to it.", "In its projected form, r²SCAN sees the spin density only along the direction that is being tested, so a tilt of the spins away from that direction has no exchange field.", "The finest k-mesh has 256 points, with a smearing of 0.05 eV. The directions are compared by their free energies at that smearing. The PAW data and the cutoff, of 627 eV, are the defaults of the DFT code."]}, "run_times": {"this_property": ["r²SCAN single point (16 atoms, 32 k-points, spin-polarised): 10 s on 4 vCPUs (Intel Xeon).", "NumPy and SciPy, dipolar sum over the spin density: 11 s on 4 vCPUs (Intel Xeon).", "r²SCAN single point with force-theorem magnetic anisotropy, continued from the converged state, 2 runs (16 atoms, 32 k-points, spin-polarised): 38 s and 95 s (256-point k-mesh for the non-self-consistent bands) on 4 vCPUs (Intel Xeon).", "Together these used 10 vCPU-minutes."]}}